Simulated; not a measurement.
{"formula": "La2ZnTiO6", "space_group": "P2_1/c", "property": "point defect", "of": {"defect": "O vacancy", "site": ["O", "4e", 0.3433, 0.2192, 0.0446]}, "method": {"name": "r²SCAN supercell at one k-point, searched from several starting structures in PBEsol, corrected for its size, and set against HSE06's band edges", "program": "VASP 6.6.1, with our DFT code for the band edges and the permittivity, our DFT code for the search for higher spins, and pydefect 0.10.1 for the correction", "known_error": "Seven anion vacancies' levels were 0.6 eV from measured ones on average; formation energies were 0.5 eV off for Schottky and Frenkel pairs, nearly all in halides, and a like calculation of neutral oxygen vacancies was 0.8 eV off."}, "notes": ["The remaining notes are on the crystal's structure and ground state.", "In a wide-gap oxide of Ti, V, Nb, Ta, Mo or W, the gap in r²SCAN is typically 0 to 15% below the measured edge of absorption, by our tests."], "structure": {"cell": {"a": 5.568, "b": 5.629, "c": 9.651, "beta": 125.17}, "sites": [["La", "4e", 0.2572, 0.0387, 0.7492], ["Zn", "2a", 0, 0, 0], ["Ti", "2d", 0.5, 0, 0.5], ["O", "4e", 0.1773, 0.0205, 0.2588], ["O", "4e", 0.2628, 0.7023, 0.0421], ["O", "4e", 0.3433, 0.2192, 0.0446]], "relaxed_in": "r²SCAN", "starting_structure": "a measured one from the Crystallography Open Database"}, "values": {"host_band_gap_eV": 4.69, "stable_charges": null, "transition_levels": [{"charges": "+2/+1", "above_valence_band_eV": 3.15, "below_conduction_band_eV": 1.54}, {"charges": "+1/0", "above_valence_band_eV": 3.26, "below_conduction_band_eV": 1.43}, {"charges": "0/-1", "above_valence_band_eV": 4.03, "below_conduction_band_eV": 0.66}], "formation_energy_with_fermi_level_at_valence_band_top_eV": {"+2": -3.95, "+1": -0.8, "0": 2.46, "-1": 6.49}, "formation_energy_with_fermi_level_in_mid_gap_eV": 0.74, "growth_for_these_energies": {"favours_the_defect": "most", "chemical_potentials_from_elements_at_0_K_eV": {"O": -3.29}, "in_equilibrium_with": ["elemental Zn", "solid La₂TiO₅ from the Materials Project"]}, "opposite_growth": {"chemical_potentials_from_elements_at_0_K_eV": {"O": -1.1}, "in_equilibrium_with": ["O₂ gas at 1000 K and 1 bar"], "adds_to_formation_energy_eV": 2.19}, "unpaired_electrons": {"+2": 0, "+1": 1, "0": 0, "-1": 1}, "capture_of_a_carrier": {"charge_before": 1, "captures": "hole", "zero_phonon_line_eV": 3.15, "relaxation_energy_eV": null, "mean_phonon_energy_meV": null, "huang_rhys_factor": null, "classical_barrier_to_nonradiative_capture_eV": null, "emission_peak_if_radiative_eV": null, "emission_width_at_300_K_eV": null}}, "ground_state": {"method": "r²SCAN", "program": "our DFT code", "energy_above_hull_meV_per_atom": 0, "magnetic_order": "none"}, "notes_on_the_results": {"notes": ["Charges from +2 to −2 were calculated, in a supercell of 80 atoms whose images lie 11.1 Å apart. There, at one mean-value k-point, away from Γ, VASP relaxed 14 defect structures with PBEsol, and then, with r²SCAN, the best at each charge that the defect held. A relaxation stops, often at its first step in the second functional, once it is predicted to gain under 4 meV more in the first or 8 meV in the second, and that gain is counted. One that runs out of steps may have up to 50 meV left. The size correction (after Kumagai and Oba) uses a static permittivity of 37 to 40 by axis. Of three sites it is on the one that is lowest at a charge of +2, by 0.05 and 0.10 eV in PBEsol. Its other charges were started only there, and on another site its levels may differ.", "Aligned by the mean electrostatic potential, HSE06's valence-band top lies 0.79 eV below r²SCAN's, and its conduction-band bottom 0.55 eV above r²SCAN's, whose gap is 3.35 eV with the supercell's settings. Unless it is said below, a deep level stays put while those edges move, so its depth changes by that edge's shift.", "At a charge of +2, its nearest Ti (at first 1.97 Å away) moves about 0.2 Å outwards, and its nearest Zn (at first 2.10 Å away) moves about 0.15 Å outwards. At a charge of +1, with one unpaired electron and 52% of the atoms' spin on one Ti, one Zn and two La, its nearest Ti (at first 1.97 Å away) moves about 0.1 Å outwards, and its nearest Zn (at first 2.10 Å away) moves by under 0.05 Å on average. At a charge of 0, its nearest Ti (at first 1.97 Å away) moves about 0.05 Å outwards, and its nearest Zn (at first 2.10 Å away) moves about 0.6 Å inwards. At a charge of −1, with one unpaired electron and 78% of the atoms' spin on one Ti, its nearest Ti (at first 1.97 Å away) moves about 0.05 Å inwards, and its nearest Zn (at first 2.10 Å away) moves about 0.65 Å inwards.", "Where a closed shell's last filled and first empty orbitals lay close in energy and were at least partly localised, our DFT code relaxed it in r²SCAN both without spin and as a triplet. For the charge of −2, where they lay 0.06 eV apart, the triplet puts an electron into the conduction band, and so isn't counted as a state of the defect; its total energy is 0.36 eV lower than the closed shell's. With the true, wider gap the defect might hold such a triplet, so the spin at −2 is unsure in r²SCAN. No state with opposed spins and no net moment was sought.", "For the charge of −2 the higher spin is passed over only for how its spread carriers are counted. With the true, wider gap the defect might hold them otherwise than in r²SCAN, and that spin might then be the lower. So the energy at a charge of −2 turns on that, and isn't settled. That leaves the list of stable charges unsettled.", "At a charge of +1 the defect can capture a hole from the valence-band top, which frees 3.15 eV. The energy that the atoms then give to phonons is too sensitive to the small forces that were left on the initial structure, so it isn't given, and nor is what follows from it. Any error in HSE06's gap passes into these energies. The hole is taken from its band's edge, though by this method it first traps itself in this crystal, by 0.32 eV, which would lower the zero-phonon line by as much.", "This method gives each carrier all of its band edge's move from r²SCAN to HSE06, or none of it, though a carrier may really take a part. Carriers in a wide orbital are given all of it, which raises the calculated state by 1.1 eV at a charge of −2, and may be too much. So the energy at a charge of −2 turns on that, and isn't settled.", "These numbers aren't settled, and are only for information. The charges that came out stable are +2, +1, 0 and −1. With the Fermi level at the valence-band top, the formation energy came out at 12.12 eV at a charge of −2.", "O₂ is taken as no richer than at 1000 K and 1 bar, and all else is at 0 K. With the Fermi level less than 1.97 eV above the valence-band top its energy is below zero, so it would form until it had pushed the Fermi level back.", "By this method, the last electron at a charge of −1 is bound hardly more deeply, if at all, than one that traps itself in the perfect crystal, which gains 0.64 eV with its self-interaction avoided. So it may belong or pass to the host, and that charge may not be stable. The charge +1 is stable by only 0.05 eV, which is within this method's error, so it may not be stable at all. In such a compound of Ti, HSE06's gap may be too wide as well as too narrow, and the levels' depths err with it. The edges' error also passes into the formation energies of charged states, and of those with a shallow or localised carrier."]}, "run_times": {"this_property": ["Our DFT code, r²SCAN single point (20 atoms, 36 k-points): 17 s on 4 vCPUs (AMD EPYC).", "Our DFT code, HSE06 single point with band energies (20 atoms, 24 k-points, bands at 5 k-points): 2.1 min on 16 vCPUs (AMD EPYC).", "Our DFT code, r²SCAN single point with band energies (20 atoms, 72 k-points, bands at 4 k-points): 25 s on 4 vCPUs (AMD EPYC).", "Our DFT code, r²SCAN DFPT Γ-point phonons, permittivity and Born charges with their ground state (20 atoms, 36 k-points, further k-points of its own for the field's response): 48 s on 16 vCPUs (AMD EPYC).", "pydefect, finite-size charge corrections, 18 runs: 2 to 5 s each on 4 vCPUs, summing to 44 s.", "Our DFT code, r²SCAN relaxation of a supercell's atoms, to compare its spins, 2 runs (79 atoms, 1 k-point): 1.7 min (2 steps) and 6.6 min (spin-polarised, 4 steps) on 4 vCPUs (Intel Xeon).", "Its runs, timed or not, include those on the perfect crystal, and any on an element, but not those behind its hull of competing phases."]}}